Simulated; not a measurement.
{"material": "amorphous SiO₂/largely crystalline HfO₂ with an oxide layer of 50% Nb and 50% P", "family": "dipole layers between amorphous silica and largely crystalline hafnia", "design": {"dopant": "P", "codopant": "Nb", "share": 50}, "added_cations_1e14_per_cm2": {"Nb": 3.63, "P": 3.63}, "method": "Learned potentials made this structure. NEP89 quenched the two films, and PET-MAD relaxed them, and then, with every mass set to 25 u, melted the middle of the stack at 5000 K, held it at 3200 K for 4.5 ps, cooled it to 1400 K in 9 ps and then to 100 K, and relaxed it. r²SCAN at 500 eV (PAW, Γ point, dipole correction) then relaxed it for up to 12 steps, towards 0.12 eV/Å. Atoms tagged 0 stayed where the potentials put them, and those tagged 2 moved as one body. The undoped stacks' and crystalline oxides' values were calculated beforehand in the DFT code, with the same PAW files. A threshold shift is the vacuum step of a blank, which is the same stack with a layer of HfO₂, less this stack's. In trials with P alone, no chain of bonds joined the silica to the hafnia in 3 of 16 cells. The shift of such a cell is that of two separate faces with the oxide between them, and not of a bonded gate stack.", "check_against_measurements": "This method missed its check: for six elements, differences between mean shifts were 0.32 V off, where 0.25 was allowed and predicting no change gives 0.44. That supports a large change's direction, and not its size. The other quantities are unchecked. No measured shift was compared for Nb. No measured shift was compared for P.", "limits": "There is no silicon channel, gate metal or fixed charge, and the layer was put at the interface by hand. The potentials have no explicit long-range electrostatics. PET-MAD's energies favour large dipoles more than r²SCAN's do, so it probably exaggerates differences between layers. The slab's free faces can set its gap. The melt's height is fixed by an assumed volume for each oxide, which the added thickness mostly repeats.", "note": "This is one small glass. Its step scatters from glass to glass by 0.6 to 1.2 V, depending on the layer, so only the mean of many is a prediction. A state's shares are as the DFT code divides it among the atoms, and another division would give other shares.", "zero_of_the_shifts": "The blank only adds HfO₂ to HfO₂, which should shift nothing, yet its vacuum step lies 0.26 ± 0.05 V from that of the stack with no layer, for an unknown cause. So the zero of these shifts is unsure by about that much, and those from the blank were mostly more negative than the measured ones.", "threshold_shift_of_all_cells_V": {"mean": -0.368, "standard_error": 0.099, "cells": 125, "mean_from_the_stack_with_no_layer": -0.098}, "r2SCAN": {"vacuum_step_hafnia_less_silica_eV": -0.965, "slab_gap_eV": 3.132, "highest_filled_state_shares": {"Si": 0.0, "O": 0.95, "Hf": 0.04, "Nb": 0.0, "P": 0.0}, "lowest_empty_state_shares": {"Si": 0.0, "O": 0.3, "Hf": 0.04, "Nb": 0.65, "P": 0.0}, "threshold_shift_V": -1.117, "largest_force_left_eV_per_angstrom": 0.076, "dopants": {"Nb": {"effective_coordination_number": 4.81, "oxygen_bond_angstrom": 1.932, "share_of_its_oxygens_on_Si": 0.16, "share_of_its_oxygens_on_Hf": 0.63}, "P": {"effective_coordination_number": 3.91, "oxygen_bond_angstrom": 1.534, "share_of_its_oxygens_on_Si": 0.2, "share_of_its_oxygens_on_Hf": 0.47}}, "Si_O_Si_bridges": 45, "oxygens_on_one_Si": 6, "O_O_bonds": 0}, "structure_from_the_learned_potentials": {"cell_angstrom": [10.5, 10.5, 30.0], "elements": "Si Si Si O O Si O Si O O O O O Si O Si O Si O O O Si O O Si O O O O O Si Si Si O Si Si O Si O O O O Si O Si O O O O O Si Si O O O Si Si O O O Si O O Si O O O O O O O O Hf O O O Hf O O O O O O O O O O O Hf Hf O O O O Hf O Hf Hf Hf Hf Hf O O O O Hf O Hf O Hf Hf O O O O Hf O O Hf O Hf Hf Hf O O Hf Hf O Hf Hf O O O O Hf O O O O O O O O O O Nb O Nb O O O O O P O Nb O P O O O O P O O O O O Nb P O O", "tags": "1000001001111010101000100000111111001100000110100011111111101111011010001222122122122221111112211121212112121222112111222112211122122121112212211111111111111111111111111111", "positions_angstrom": [[4.138, 6.103, 12.618], [4.351, 6.326, 8.839], [2.448, 8.462, 7.99], [2.838, 4.144, 6.15], [7.627, 9.33, 5.292], [5.653, 1.527, 7.739], [5.207, 0.705, 9.034], [7.677, 0.293, 5.987], [6.146, 0.677, 6.42], [8.987, 4.227, 17.165], [7.136, 8.125, 12.103], [3.063, 5.868, 9.906], [3.399, 7.516, 12.229], [7.079, 5.138, 6.092], [8.96, 10.033, 12.013], [1.261, 4.443, 6.4], [1.439, 3.955, 10.579], [0.442, 7.311, 6.341], [4.397, 9.451, 10.848], [1.574, 8.473, 6.607], [0.241, 3.421, 5.599], [9.214, 2.897, 5.915], [8.349, 5.808, 12.495], [8.537, 1.519, 5.256], [8.112, 7.9, 5.922], [5.745, 7.101, 8.681], [7.882, 7.853, 7.543], [10.353, 6.924, 7.791], [0.398, 4.716, 12.945], [6.962, 2.202, 15.908], [0.102, 7.604, 9.281], [9.679, 10.274, 10.584], [7.175, 6.565, 11.639], [0.426, 6.224, 10.068], [7.291, 6.694, 8.532], [4.309, 4.074, 6.828], [4.787, 9.208, 13.592], [5.648, 10.327, 14.392], [3.362, 9.729, 8.338], [4.557, 2.524, 7.141], [8.149, 4.062, 5.531], [8.451, 0.153, 7.404], [8.473, 1.536, 8.273], [9.618, 8.765, 9.885], [3.941, 10.475, 9.663], [7.405, 5.312, 7.684], [1.474, 8.449, 9.261], [3.285, 7.091, 7.904], [7.002, 2.208, 8.342], [9.685, 7.836, 5.488], [3.764, 9.095, 12.323], [9.484, 5.297, 13.56], [7.735, 6.494, 10.083], [3.069, 4.844, 12.515], [7.742, 8.362, 20.529], [7.872, 9.311, 12.92], [1.98, 0.94, 11.625], [8.983, 0.962, 9.716], [6.92, 0.03, 13.418], [4.376, 4.826, 8.263], [1.697, 3.993, 12.18], [5.614, 5.995, 11.779], [1.835, 2.359, 12.453], [1.556, 5.143, 9.499], [0.984, 4.418, 8.019], [2.98, 1.091, 10.345], [2.592, 10.219, 12.546], [9.368, 2.627, 7.513], [0.609, 0.377, 10.996], [7.318, 6.586, 5.358], [1.026, 5.926, 5.762], [5.529, 4.662, 5.903], [1.122, 9.645, 20.589], [3.814, 6.352, 22.922], [6.302, 1.106, 24.681], [3.814, 9.852, 22.923], [6.356, 2.887, 20.503], [6.344, 6.353, 22.724], [1.097, 6.348, 22.745], [5.664, 4.679, 21.104], [6.301, 4.604, 24.678], [3.502, 1.098, 24.742], [5.005, 1.195, 20.974], [8.741, 8.1, 24.744], [1.056, 4.599, 24.701], [6.302, 8.109, 24.674], [9.071, 2.845, 22.929], [5.247, 8.025, 21.048], [6.487, 9.858, 20.565], [3.844, 8.013, 19.362], [2.294, 4.412, 20.625], [0.525, 8.066, 18.16], [2.193, 7.48, 15.352], [6.343, 9.859, 22.72], [2.353, 6.35, 24.324], [4.478, 4.343, 18.468], [1.299, 6.272, 20.59], [9.345, 4.588, 19.218], [10.189, 1.097, 23.224], [9.162, 1.305, 19.597], [7.594, 9.85, 24.309], [2.511, 0.8, 20.824], [1.098, 9.85, 22.743], [5.881, 1.793, 18.721], [2.843, 6.321, 19.16], [2.353, 2.848, 24.324], [8.494, 6.399, 19.451], [10.186, 4.597, 23.227], [0.611, 5.405, 18.77], [7.594, 6.35, 24.311], [2.353, 9.85, 24.325], [9.071, 9.848, 22.927], [10.443, 7.976, 20.99], [2.556, 9.796, 18.866], [6.346, 2.848, 22.721], [1.467, 2.615, 20.72], [7.554, 9.954, 18.471], [7.6, 0.969, 20.822], [7.594, 2.847, 24.31], [3.501, 8.1, 24.741], [4.932, 4.602, 23.205], [2.412, 4.442, 18.349], [6.732, 6.516, 20.658], [1.098, 2.844, 22.742], [3.817, 2.851, 22.925], [9.117, 8.27, 18.762], [1.72, 8.913, 16.796], [10.257, 4.811, 21.119], [4.932, 8.103, 23.203], [4.934, 1.102, 23.204], [8.553, 1.578, 17.591], [1.057, 8.101, 24.701], [8.74, 4.597, 24.742], [2.867, 2.473, 19.042], [10.187, 8.1, 23.226], [8.257, 3.186, 20.2], [10.498, 1.064, 21.181], [10.027, 10.015, 19.327], [1.058, 1.101, 24.701], [8.744, 1.096, 24.743], [0.08, 2.757, 19.295], [9.071, 6.349, 22.932], [3.5, 4.601, 24.739], [8.79, 4.087, 14.389], [1.099, 0.567, 17.029], [8.68, 2.977, 15.944], [4.629, 1.141, 14.571], [3.697, 6.588, 15.859], [3.66, 7.974, 17.281], [5.539, 6.631, 18.996], [0.061, 8.855, 15.484], [4.184, 1.153, 17.062], [2.468, 8.112, 20.851], [1.094, 1.895, 16.314], [10.335, 2.005, 15.416], [6.731, 0.806, 17.343], [5.592, 5.773, 16.702], [3.564, 0.894, 15.694], [9.748, 6.556, 14.643], [5.035, 9.801, 19.122], [8.412, 8.609, 14.303], [1.247, 3.173, 17.07], [9.376, 7.935, 15.336], [6.852, 4.577, 18.724], [2.872, 5.115, 16.477], [4.555, 6.216, 14.177], [3.034, 10.003, 15.554], [8.678, 7.756, 16.682], [3.778, 0.848, 19.343], [5.625, 5.275, 18.128], [6.182, 10.063, 15.906], [2.399, 1.898, 15.339]]}, "structure_after_r2SCAN": {"cell_angstrom": [10.5, 10.5, 30.0], "elements": "Si Si Si O O Si O Si O O O O O Si O Si O Si O O O Si O O Si O O O O O Si Si Si O Si Si O Si O O O O Si O Si O O O O O Si Si O O O Si Si O O O Si O O Si O O O O O O O O Hf O O O Hf O O O O O O O O O O O Hf Hf O O O O Hf O Hf Hf Hf Hf Hf O O O O Hf O Hf O Hf Hf O O O O Hf O O Hf O Hf Hf Hf O O Hf Hf O Hf Hf O O O O Hf O O O O O O O O O O Nb O Nb O O O O O P O Nb O P O O O O P O O O O O Nb P O O", "tags": "1000001001111010101000100000111111001100000110100011111111101111011010001222122122122221111112211121212112121222112111222112211122122121112212211111111111111111111111111111", "positions_angstrom": [[4.089, 5.938, 12.445], [4.351, 6.326, 8.839], [2.448, 8.462, 7.99], [2.838, 4.144, 6.15], [7.627, 9.33, 5.292], [5.653, 1.527, 7.739], [5.235, 0.68, 9.032], [7.677, 0.293, 5.987], [6.146, 0.677, 6.42], [8.98, 3.756, 16.915], [7.134, 7.94, 12.016], [3.046, 5.832, 9.89], [3.32, 7.345, 12.097], [7.079, 5.138, 6.092], [8.971, 9.884, 11.977], [1.261, 4.443, 6.4], [1.424, 3.852, 10.497], [0.442, 7.311, 6.341], [4.404, 9.321, 10.767], [1.574, 8.473, 6.607], [0.241, 3.421, 5.599], [9.214, 2.897, 5.915], [8.23, 5.53, 12.401], [8.537, 1.519, 5.256], [8.112, 7.9, 5.922], [5.745, 7.101, 8.681], [7.882, 7.853, 7.543], [10.353, 6.924, 7.791], [0.322, 4.501, 12.827], [6.909, 1.749, 15.714], [0.114, 7.567, 9.283], [9.656, 10.21, 10.547], [7.133, 6.386, 11.552], [0.424, 6.187, 10.072], [7.291, 6.694, 8.532], [4.309, 4.074, 6.828], [4.805, 8.923, 13.419], [5.638, 10.008, 14.269], [3.362, 9.729, 8.338], [4.557, 2.524, 7.141], [8.149, 4.062, 5.531], [8.451, 0.153, 7.404], [8.473, 1.536, 8.273], [9.599, 8.725, 9.814], [3.979, 10.426, 9.654], [7.405, 5.312, 7.684], [1.486, 8.412, 9.27], [3.285, 7.091, 7.904], [7.002, 2.208, 8.342], [9.685, 7.836, 5.488], [3.729, 8.907, 12.208], [9.376, 4.978, 13.432], [7.776, 6.409, 10.037], [3.019, 4.681, 12.422], [7.716, 7.858, 20.306], [7.885, 9.103, 12.842], [1.973, 0.801, 11.584], [8.958, 0.931, 9.718], [6.921, -0.194, 13.345], [4.376, 4.826, 8.263], [1.65, 3.829, 12.098], [5.55, 5.865, 11.563], [1.802, 2.213, 12.396], [1.55, 5.106, 9.498], [0.984, 4.418, 8.019], [3.013, 1.016, 10.351], [2.573, 10.04, 12.459], [9.368, 2.627, 7.513], [0.604, 0.277, 10.928], [7.318, 6.586, 5.358], [1.026, 5.926, 5.762], [5.529, 4.662, 5.903], [1.13, 9.158, 20.351], [3.811, 5.839, 22.674], [6.298, 0.593, 24.433], [3.811, 9.339, 22.676], [6.349, 2.376, 20.288], [6.341, 5.84, 22.476], [1.094, 5.835, 22.497], [5.648, 4.172, 20.857], [6.298, 4.091, 24.43], [3.499, 0.585, 24.494], [4.984, 0.688, 20.733], [8.738, 7.587, 24.496], [1.053, 4.086, 24.453], [6.298, 7.596, 24.426], [9.068, 2.332, 22.682], [5.235, 7.521, 20.801], [6.468, 9.366, 20.319], [3.842, 7.513, 19.137], [2.306, 3.925, 20.364], [0.539, 7.55, 17.952], [2.135, 6.988, 15.176], [6.34, 9.346, 22.472], [2.35, 5.836, 24.077], [4.466, 3.859, 18.212], [1.305, 5.764, 20.33], [9.346, 4.073, 18.965], [10.186, 0.584, 22.976], [9.134, 0.792, 19.37], [7.591, 9.337, 24.061], [2.492, 0.322, 20.592], [1.095, 9.337, 22.496], [5.836, 1.337, 18.497], [2.835, 5.836, 18.896], [2.35, 2.335, 24.076], [8.501, 5.877, 19.268], [10.183, 4.084, 22.979], [0.606, 4.904, 18.519], [7.591, 5.837, 24.063], [2.35, 9.336, 24.077], [9.068, 9.335, 22.68], [10.42, 7.475, 20.715], [2.529, 9.316, 18.633], [6.343, 2.335, 22.474], [1.429, 2.146, 20.468], [7.57, 9.541, 18.326], [7.574, 0.482, 20.616], [7.591, 2.334, 24.062], [3.498, 7.586, 24.493], [4.929, 4.089, 22.957], [2.408, 3.952, 18.072], [6.719, 6.003, 20.41], [1.095, 2.331, 22.494], [3.814, 2.338, 22.678], [9.144, 7.768, 18.623], [1.704, 8.443, 16.604], [10.277, 4.264, 20.872], [4.928, 7.59, 22.955], [4.931, 0.589, 22.956], [8.548, 1.109, 17.346], [1.054, 7.588, 24.454], [8.737, 4.084, 24.494], [2.83, 1.994, 18.813], [10.184, 7.587, 22.979], [8.238, 2.684, 19.947], [10.482, 0.569, 20.936], [10.047, 9.525, 19.096], [1.055, 0.588, 24.454], [8.741, 0.583, 24.495], [0.054, 2.241, 19.034], [9.068, 5.836, 22.684], [3.497, 4.088, 24.492], [8.721, 3.694, 14.176], [1.042, 0.109, 16.814], [8.628, 2.528, 15.693], [4.585, 0.781, 14.452], [3.682, 6.145, 15.66], [3.662, 7.518, 17.06], [5.525, 6.138, 18.752], [0.052, 8.451, 15.316], [4.052, 0.7, 16.899], [2.456, 7.615, 20.614], [1.021, 1.425, 16.081], [10.267, 1.529, 15.171], [6.736, 0.362, 17.159], [5.577, 5.298, 16.454], [3.487, 0.447, 15.513], [9.622, 6.201, 14.53], [5.014, 9.322, 18.877], [8.393, 8.336, 14.196], [1.186, 2.708, 16.821], [9.326, 7.59, 15.203], [6.843, 4.096, 18.454], [2.895, 4.612, 16.208], [4.596, 6.016, 13.974], [3.012, 9.54, 15.338], [8.634, 7.411, 16.546], [3.747, 0.368, 19.1], [5.614, 4.789, 17.874], [6.13, 9.628, 15.765], [2.317, 1.419, 15.104]]}, "run_times": ["melt and quench of 2 cells with the learned potential PET-MAD, 64 runs (172 atoms): 2,159 to 6,848 s each on 4 vCPUs (AMD EPYC, Intel Xeon).", "r²SCAN relaxation, 127 runs (172 atoms): 137 to 785 s each on 16 vCPUs (AMD EPYC, Intel Xeon).", "HSE06 single point, 4 runs (172 atoms): 536 to 922 s each on 16 vCPUs (AMD EPYC, Intel Xeon)."]}